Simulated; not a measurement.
{"formula": "Bi3GaTe6", "space_group": "Cmc2_1", "property": "effective masses", "method": {"name": "r²SCAN+rVV10 without spin–orbit coupling or phonons, as the bare bands' conductivity masses, averaged over each edge's carriers at 300 K", "program": "The DFT code and BoltzTraP2 26.3.1"}, "notes": ["A carrier's mass is the harmonic mean over directions.", "The distance to the next band is the least at one k-point, among the states within 0.1 eV of the edge.", "Spin–orbit coupling on its heavy atoms can change the masses markedly.", "Coordinates of k are in the reciprocal axes of the conventional cell.", "The remaining notes are on the crystal's structure and ground state.", "The ground state's band edges weren't searched for again with spin–orbit coupling, so its gap with that may be too wide. The ground state's two gaps alone don't show whether spin–orbit coupling has inverted the bands.", "Without spin–orbit coupling, the gap in r²SCAN+rVV10 of a compound of Pb, Bi or Po can be far wider than the real one, as it is in PbTe and Bi₂Te₃.", "With spin–orbit coupling a gap in r²SCAN+rVV10 is usually too narrow, unless the bands are inverted, so it needn't be nearer the real one than the gap without."], "caution": "Some of these results are doubtful; see the notes after them.", "values": {"electron_mass_mₑ": 0.26, "electron_masses_by_direction_mₑ": {"along a": 0.12, "along b": 0.4, "along c": 1.4}, "electron_density_of_states_mass_mₑ": 0.69, "effective_density_of_conduction_states_at_300_K_per_cm3": 1.4e+19, "conduction_bottom_at": "near k = (0, 0, 0.43)", "distance_to_the_next_conduction_band_eV": 0.0, "hole_mass_mₑ": 0.48, "hole_masses_by_direction_mₑ": {"along a": 0.19, "along c": 1.5, "along b": 2.3}, "hole_density_of_states_mass_mₑ": 1.3, "effective_density_of_valence_states_at_300_K_per_cm3": 3.6e+19, "valence_top_at": "near k = (0, 0.77, 0)", "distance_to_the_next_valence_band_eV": 0.0}, "structure": {"cell": {"a": 12.314, "b": 15.236, "c": 7.264}, "sites": [["Bi", "4a", 0, 0.0866, 0], ["Bi", "8b", 0.1815, 0.3962, 0.1365], ["Ga", "4a", 0, 0.3033, 0.6771], ["Te", "4a", 0, 0.2762, 0.3264], ["Te", "4a", 0, 0.4586, 0.8352], ["Te", "8b", 0.1675, 0.0411, 0.3157], ["Te", "8b", 0.1652, 0.2297, 0.8521]], "relaxed_in": "r²SCAN+rVV10", "starting_structure": "a guess, made by putting other elements into a known structure and scaling its cell"}, "ground_state": {"method": "r²SCAN+rVV10", "program": "dft", "energy_above_hull_meV_per_atom": 108, "magnetic_order": "none"}, "notes_on_the_results": {"notes": ["Spin–orbit coupling may invert these bands, which would make these masses false.", "The remaining notes are on the crystal's structure and ground state.", "The crystal's relaxation moved far from the starting structure."], "on_the_method": {"known_error": "Spin–orbit coupling takes much of this crystal's gap, so these masses can be far off, which our tests don't cover."}}, "run_times": {"this_property": ["r²SCAN+rVV10 single point with band energies, 7 runs (20 atoms, 48 k-points): from 16 s (bands at 1 k-point) to 2.6 min (bands at 320 k-points) on 16 vCPUs (AMD EPYC), summing to 12 min.", "BoltzTraP2, band interpolation and Boltzmann transport (20 atoms, 11 bands, 633 irreducible k-points): 12 s on 4 vCPUs (AMD EPYC).", "Together these used 3.3 vCPU-hours."]}}